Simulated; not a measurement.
{"material": "amorphous SiO₂/largely crystalline HfO₂ with an oxide layer of 75% Dy and 25% Ba", "family": "dipole layers between amorphous silica and largely crystalline hafnia", "design": {"dopant": "Dy", "codopant": "Ba", "share": 25}, "added_cations_1e14_per_cm2": {"Ba": 1.81, "Dy": 5.44}, "method": "Learned potentials made this structure. NEP89 quenched the two films, and PET-MAD relaxed them, and then, with every mass set to 25 u, melted the middle of the stack at 5000 K, held it at 3200 K for 4.5 ps, cooled it to 1400 K in 9 ps and then to 100 K, and relaxed it. r²SCAN in our DFT code at 500 eV (PAW, Γ point, dipole correction) then relaxed it for up to 12 steps, towards 0.12 eV/Å. Atoms tagged 0 stayed where the potentials put them, and those tagged 2 moved as one body. The undoped stacks' and crystalline oxides' values were calculated beforehand in our DFT code, with the same PAW files. A threshold shift is the vacuum step of a blank, which is the same stack with a layer of HfO₂, less this stack's. The learned potential is poor for open 4f shells, so it melted Y in place of Dy, and only the DFT relaxation tells the two apart. There Dy is trivalent, with its 4f electrons held in the core, so their levels are left out of the gap.", "check_against_measurements": "This method missed its check: for six elements, differences between mean shifts were 0.32 V off, where 0.25 was allowed and predicting no change gives 0.44. That supports a large change's direction, and not its size. The other quantities are unchecked. No measured shift was compared for Ba. Measured with Dy alone, in other stacks: about −0.25 V from a 1 nm cap, of which an unknown share reached the interface (Van Elshocht et al., Journal of Vacuum Science and Technology B 27, 209, 2009).", "limits": "There is no silicon channel, gate metal or fixed charge, and the layer was put at the interface by hand. The potentials have no explicit long-range electrostatics. PET-MAD's energies favour large dipoles more than r²SCAN's do, so it probably exaggerates differences between layers. The slab's free faces can set its gap. The melt's height is fixed by an assumed volume for each oxide, which the added thickness mostly repeats.", "note": "This is one small glass. Its step scatters from glass to glass by 0.6 to 1.2 V, depending on the layer, so only the mean of many is a prediction. A state's shares are as our DFT code divides it among the atoms, and another division would give other shares.", "caution": "Some of these results are doubtful; see the notes after them.", "zero_of_the_shifts": "The blank only adds HfO₂ to HfO₂, which should shift nothing, yet its vacuum step lies 0.26 ± 0.05 V from that of the stack with no layer, for an unknown cause. So the zero of these shifts is unsure by about that much, and those from the blank were mostly more negative than the measured ones.", "threshold_shift_of_all_cells_V": {"mean": -0.667, "standard_error": 0.075, "cells": 128, "mean_from_the_stack_with_no_layer": -0.402}, "r2SCAN": {"vacuum_step_hafnia_less_silica_eV": -1.107, "slab_gap_eV": 4.071, "highest_filled_state_shares": {"O": 0.95, "Si": 0.01, "Hf": 0.02, "Ba": 0.01, "Dy": 0.01}, "lowest_empty_state_shares": {"O": 0.4, "Si": 0.0, "Hf": 0.59, "Ba": 0.0, "Dy": 0.01}, "threshold_shift_V": -0.263, "largest_force_left_eV_per_angstrom": 0.084, "dopants": {"Ba": {"effective_coordination_number": 5.48, "oxygen_bond_angstrom": 2.74, "share_of_its_oxygens_on_Si": 0.54, "share_of_its_oxygens_on_Hf": 0.38}, "Dy": {"effective_coordination_number": 5.68, "oxygen_bond_angstrom": 2.295, "share_of_its_oxygens_on_Si": 0.52, "share_of_its_oxygens_on_Hf": 0.59}}, "Si_O_Si_bridges": 41, "oxygens_on_one_Si": 15, "O_O_bonds": 0}, "structure_from_the_learned_potentials": {"cell_angstrom": [10.5, 10.5, 29.0], "elements": "O O Si O O O O Si Si O O Si O O O Si O O Si Si Si O O Si O O O Si O O Si Si O O O O O Si Si O O O Si Si O O Si O O Si O O O O O O O O O Si O Si Si O O O O Si Si O O Si Hf O O O Hf Hf O O O Hf O Hf O Hf Hf O O Hf Hf O O O O Hf O O O O Hf Hf O Hf Hf O O O O O O O O O Hf Hf Hf Hf O O O O O Hf O O Hf O O O O Hf O O O Hf Hf O O O Hf O O O O Ba Dy O Dy O Dy O O Dy O O O Ba Dy O O O Dy", "tags": "1000101110101100011011011111001100111011010100010001010111100101000010001122121211112122222221222112121221121122111212221221111111121222112212211111111111111111111", "positions_angstrom": [[2.031, 0.008, 13.596], [0.514, 7.755, 8.001], [7.578, 5.099, 6.04], [5.448, 2.96, 7.394], [7.412, 2.42, 12.197], [6.96, 9.418, 5.823], [5.951, 0.798, 10.68], [0.894, 7.466, 12.902], [2.581, 0.564, 9.429], [1.35, 4.02, 5.455], [0.261, 0.014, 11.468], [0.034, 3.964, 6.44], [9.844, 2.413, 10.88], [3.901, 0.54, 17.355], [3.249, 5.728, 5.686], [6.077, 6.374, 8.294], [7.47, 6.648, 5.466], [9.913, 6.282, 9.785], [8.325, 3.026, 10.998], [3.808, 7.034, 6.45], [9.348, 6.046, 11.307], [8.637, 4.576, 11.264], [5.039, 7.69, 5.621], [10.017, 1.989, 15.24], [3.509, 5.674, 11.487], [5.291, 4.23, 14.416], [4.913, 1.972, 12.875], [1.785, 10.048, 12.079], [6.71, 7.757, 7.727], [0.316, 5.029, 7.631], [7.211, 0.908, 9.634], [10.114, 0.932, 10.175], [4.504, 6.445, 7.824], [2.979, 3.756, 7.527], [2.056, 7.136, 13.989], [1.17, 1.359, 9.532], [6.7, 0.63, 17.503], [4.164, 3.02, 8.351], [6.244, 1.238, 12.234], [9.71, 1.449, 13.778], [4.05, 3.232, 5.203], [2.189, 5.984, 9.256], [5.555, 2.891, 5.788], [8.336, 4.135, 16.749], [9.461, 0.794, 8.634], [3.743, 1.508, 8.759], [9.966, 0.881, 7.104], [7.578, 2.535, 9.618], [0.534, 10.145, 6.792], [2.902, 4.169, 5.936], [2.411, 9.718, 8.531], [6.77, 10.483, 13.094], [6.595, 4.036, 5.276], [1.796, 3.747, 18.32], [0.008, 2.388, 6.828], [1.056, 2.53, 15.463], [2.87, 0.173, 11.0], [5.489, 6.151, 9.823], [8.458, 0.25, 10.608], [0.559, 6.25, 8.642], [9.084, 4.483, 5.874], [4.991, 2.647, 14.366], [1.488, 8.949, 7.445], [4.127, 3.981, 9.662], [8.576, 0.774, 6.294], [6.12, 1.372, 5.613], [6.996, 5.216, 7.575], [7.029, 0.372, 6.549], [3.796, 5.606, 9.909], [2.605, 8.134, 6.56], [6.599, 0.377, 8.173], [6.583, 7.89, 6.102], [0.134, 0.173, 19.768], [0.17, 8.57, 19.915], [6.492, 5.504, 23.789], [1.574, 0.256, 21.983], [2.425, 4.037, 15.904], [2.684, 9.003, 22.265], [10.163, 0.711, 16.229], [9.35, 3.755, 21.784], [0.884, 5.36, 16.171], [1.787, 7.044, 16.071], [5.339, 9.782, 19.517], [0.208, 3.897, 19.409], [4.05, 2.006, 23.753], [1.763, 7.264, 19.658], [0.098, 0.253, 23.37], [4.104, 0.257, 21.789], [9.299, 2.006, 23.744], [2.687, 2.006, 22.274], [7.934, 5.504, 22.261], [9.297, 5.509, 23.74], [6.494, 8.999, 23.789], [2.948, 2.013, 20.167], [1.241, 2.004, 23.797], [5.349, 0.251, 23.374], [4.101, 3.753, 21.79], [9.216, 7.606, 17.659], [0.079, 2.091, 20.073], [6.82, 3.752, 21.982], [3.661, 3.818, 19.367], [5.348, 7.251, 23.367], [0.909, 8.923, 16.138], [5.348, 3.752, 23.375], [7.936, 2.003, 22.267], [9.065, 4.047, 18.231], [2.608, 4.298, 13.955], [1.571, 3.754, 21.984], [3.691, 2.216, 15.336], [7.843, 5.641, 20.11], [9.348, 7.253, 21.778], [6.82, 0.253, 21.98], [0.158, 5.935, 19.704], [8.01, 5.506, 15.978], [5.255, 2.045, 17.064], [0.096, 3.754, 23.373], [9.53, 9.332, 16.721], [2.684, 5.506, 22.267], [1.24, 5.507, 23.791], [9.352, 0.258, 21.782], [7.688, 8.753, 20.116], [4.098, 7.252, 21.783], [6.493, 2.0, 23.793], [3.52, 0.229, 19.378], [7.702, 2.016, 20.144], [9.087, 10.367, 18.554], [7.133, 0.21, 19.335], [5.324, 2.424, 19.155], [5.35, 5.063, 19.482], [1.62, 0.166, 18.497], [4.109, 3.838, 17.301], [0.096, 7.254, 23.364], [5.854, 7.4, 17.704], [1.567, 7.254, 21.972], [4.051, 9.002, 23.74], [7.934, 9.003, 22.259], [6.941, 3.832, 19.466], [6.119, 1.859, 15.24], [6.818, 7.253, 21.972], [1.242, 9.001, 23.789], [9.095, 7.263, 19.568], [9.3, 9.005, 23.735], [4.049, 5.507, 23.745], [2.761, 5.53, 20.184], [6.823, 3.734, 17.363], [5.786, 9.492, 15.54], [8.947, 10.135, 12.969], [3.508, 5.984, 15.826], [8.099, 6.955, 14.262], [0.272, 6.062, 12.208], [5.578, 7.506, 19.752], [8.948, 3.076, 15.739], [10.119, 8.22, 13.548], [5.634, 5.693, 16.488], [8.297, 6.99, 12.039], [2.468, 7.393, 17.899], [5.946, 6.994, 14.551], [1.8, 3.449, 11.842], [1.963, 0.488, 15.915], [2.853, 8.946, 20.197], [1.673, 8.431, 11.833], [8.28, 9.021, 15.198], [4.053, 5.921, 13.582]]}, "structure_after_r2SCAN": {"cell_angstrom": [10.5, 10.5, 29.0], "elements": "O O Si O O O O Si Si O O Si O O O Si O O Si Si Si O O Si O O O Si O O Si Si O O O O O Si Si O O O Si Si O O Si O O Si O O O O O O O O O Si O Si Si O O O O Si Si O O Si Hf O O O Hf Hf O O O Hf O Hf O Hf Hf O O Hf Hf O O O O Hf O O O O Hf Hf O Hf Hf O O O O O O O O O Hf Hf Hf Hf O O O O O Hf O O Hf O O O O Hf O O O Hf Hf O O O Hf O O O O Ba Dy O Dy O Dy O O Dy O O O Ba Dy O O O Dy", "tags": "1000101110101100011011011111001100111011010100010001010111100101000010001122121211112122222221222112121221121122111212221221111111121222112212211111111111111111111", "positions_angstrom": [[2.003, -0.074, 13.526], [0.514, 7.755, 8.001], [7.578, 5.099, 6.04], [5.448, 2.96, 7.394], [7.338, 2.449, 12.127], [6.96, 9.418, 5.823], [5.899, 0.838, 10.592], [0.837, 7.471, 12.765], [2.574, 0.573, 9.418], [1.35, 4.02, 5.455], [0.23, 0.016, 11.408], [0.034, 3.964, 6.44], [9.813, 2.446, 10.837], [3.861, 0.526, 17.118], [3.249, 5.728, 5.686], [6.077, 6.374, 8.294], [7.47, 6.648, 5.466], [9.864, 6.268, 9.722], [8.285, 3.044, 10.955], [3.808, 7.034, 6.45], [9.284, 6.058, 11.232], [8.574, 4.595, 11.227], [5.039, 7.69, 5.621], [9.968, 1.986, 15.024], [3.46, 5.758, 11.383], [5.218, 4.268, 14.265], [4.813, 2.026, 12.693], [1.739, 10.027, 12.003], [6.71, 7.757, 7.727], [0.316, 5.029, 7.631], [7.192, 0.935, 9.607], [10.105, 0.961, 10.159], [4.504, 6.445, 7.824], [2.979, 3.756, 7.527], [2.027, 7.154, 13.819], [1.171, 1.389, 9.518], [6.649, 0.629, 17.264], [4.164, 3.02, 8.351], [6.167, 1.269, 12.144], [9.629, 1.394, 13.596], [4.05, 3.232, 5.203], [2.179, 5.989, 9.193], [5.555, 2.891, 5.788], [8.273, 4.12, 16.503], [9.461, 0.794, 8.634], [3.743, 1.508, 8.759], [9.966, 0.881, 7.104], [7.569, 2.555, 9.557], [0.534, 10.145, 6.792], [2.902, 4.169, 5.936], [2.411, 9.718, 8.531], [6.664, 10.494, 12.98], [6.595, 4.036, 5.276], [1.736, 3.745, 18.057], [0.008, 2.388, 6.828], [0.997, 2.541, 15.221], [2.858, 0.152, 10.971], [5.508, 6.155, 9.811], [8.419, 0.281, 10.583], [0.559, 6.25, 8.642], [9.084, 4.483, 5.874], [4.9, 2.693, 14.18], [1.488, 8.949, 7.445], [4.134, 4.004, 9.641], [8.576, 0.774, 6.294], [6.12, 1.372, 5.613], [6.996, 5.216, 7.575], [7.029, 0.372, 6.549], [3.805, 5.64, 9.833], [2.605, 8.134, 6.56], [6.599, 0.377, 8.173], [6.583, 7.89, 6.102], [0.086, 0.183, 19.514], [0.115, 8.572, 19.637], [6.438, 5.511, 23.504], [1.519, 0.263, 21.698], [2.357, 4.055, 15.699], [2.63, 9.01, 21.98], [10.111, 0.755, 16.071], [9.296, 3.762, 21.499], [0.802, 5.378, 15.955], [1.696, 7.062, 15.868], [5.289, 9.771, 19.256], [0.151, 3.9, 19.148], [3.996, 2.013, 23.468], [1.712, 7.273, 19.396], [0.044, 0.26, 23.085], [4.049, 0.264, 21.504], [9.244, 2.013, 23.459], [2.633, 2.013, 21.989], [7.88, 5.51, 21.976], [9.243, 5.516, 23.455], [6.44, 9.006, 23.504], [2.899, 2.016, 19.893], [1.187, 2.011, 23.512], [5.295, 0.258, 23.089], [4.046, 3.76, 21.505], [9.19, 7.607, 17.368], [0.05, 2.099, 19.831], [6.765, 3.759, 21.697], [3.609, 3.826, 19.109], [5.293, 7.258, 23.082], [0.839, 8.95, 15.939], [5.294, 3.759, 23.09], [7.882, 2.01, 21.982], [9.014, 4.033, 17.976], [2.568, 4.327, 13.762], [1.516, 3.761, 21.699], [3.621, 2.241, 15.148], [7.776, 5.665, 19.823], [9.294, 7.26, 21.493], [6.766, 0.26, 21.695], [0.105, 5.941, 19.423], [7.926, 5.501, 15.772], [5.208, 2.047, 16.832], [0.041, 3.761, 23.088], [9.467, 9.361, 16.478], [2.63, 5.513, 21.982], [1.186, 5.514, 23.506], [9.298, 0.265, 21.497], [7.629, 8.74, 19.837], [4.044, 7.258, 21.498], [6.439, 2.007, 23.508], [3.48, 0.224, 19.125], [7.66, 2.022, 19.87], [9.028, 10.367, 18.321], [7.082, 0.208, 19.086], [5.278, 2.432, 18.922], [5.301, 5.08, 19.174], [1.568, 0.179, 18.24], [4.063, 3.846, 17.073], [0.041, 7.26, 23.08], [5.841, 7.444, 17.443], [1.513, 7.261, 21.688], [3.996, 9.009, 23.454], [7.88, 9.01, 21.974], [6.889, 3.834, 19.215], [6.052, 1.895, 15.015], [6.764, 7.26, 21.687], [1.188, 9.008, 23.504], [9.053, 7.266, 19.275], [9.245, 9.012, 23.45], [3.994, 5.514, 23.46], [2.7, 5.53, 19.905], [6.77, 3.707, 17.119], [5.658, 9.454, 15.378], [8.84, 10.082, 12.836], [3.425, 5.994, 15.668], [8.014, 6.973, 14.126], [0.214, 6.058, 12.114], [5.568, 7.494, 19.494], [8.892, 3.092, 15.472], [10.078, 8.213, 13.439], [5.558, 5.671, 16.316], [8.241, 7.043, 11.911], [2.441, 7.454, 17.659], [5.874, 7.006, 14.399], [1.779, 3.55, 11.624], [1.904, 0.494, 15.758], [2.788, 8.959, 19.928], [1.593, 8.424, 11.676], [8.189, 9.051, 14.984], [4.02, 5.969, 13.448]]}, "notes_on_the_results": {"known_limit": "Where our DFT code holds a lanthanide's 4f shell in the core, it uses pslibrary's PAW files with an added f projector. That projector was set by agreement with VASP, so a repeat in VASP isn't wholly independent. "}, "run_times": ["melt and quench of 2 cells with the learned potential PET-MAD, 64 runs (163 atoms): 2,041 to 4,757 s each on 4 vCPUs (AMD EPYC, Intel Xeon).", "r²SCAN relaxation in our DFT code, 128 runs (163 atoms): 119 to 1,450 s each on 16 vCPUs (AMD EPYC, Intel Xeon).", "HSE06 single point in our DFT code, 4 runs (163 atoms): 458 to 1,595 s each on 16 vCPUs (AMD EPYC, Intel Xeon)."]}